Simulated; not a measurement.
{"formula": "Sr2Ca3Sn4", "space_group": "P2_1/c", "property": "plasma frequency and Fermi velocity", "method": {"name": "r²SCAN", "program": "The DFT code and BoltzTraP2 26.3.1", "known_error": "In our tests on 28 metals, its plasma frequencies missed the measured ones by 13% in the median and were mostly too high, most of all in the magnets Fe and FeSn, at 1.7 and 2.6 times the measured."}, "notes": ["BoltzTraP2 interpolated the bands from 2054 irreducible k-points. The sums over the Fermi surface are at 300 K, without spin–orbit coupling. The plasma frequency is Drude's, unscreened. All electrons are taken to have one mean free path λ, which isn't calculated. Correlations that make electrons heavier are left out."], "structure": {"cell": {"a": 8.722, "b": 8.579, "c": 8.244, "beta": 106.97}, "sites": [["Sr", "4e", 0.303, 0.175, 0.4282], ["Ca", "2a", 0, 0, 0], ["Ca", "4e", 0.2511, 0.6759, 0.2513], ["Sn", "4e", 0.0016, 0.1214, 0.6219], ["Sn", "4e", 0.4255, 0.5318, 0.6336]], "relaxed_in": "r²SCAN", "starting_structure": "a calculated one from the Alexandria database"}, "values": {"plasma_frequency_eV": 1.38, "rms_fermi_velocity_1e5_m_per_s": 1.71, "resistivity_times_mean_free_path_1e-16_ohm_m2": 49.9, "lowest_plasma_frequency_eV": 1.02, "highest_plasma_frequency_eV": 1.53, "resistivity_times_mean_free_path_along_best_axis_1e-16_ohm_m2": 41.9, "resistivity_times_mean_free_path_along_worst_axis_1e-16_ohm_m2": 79.9}, "ground_state": {"method": "r²SCAN", "program": "dft", "energy_above_hull_meV_per_atom": 12, "magnetic_order": "none"}, "notes_on_the_results": {"notes": ["The plasma frequency is 1.53 eV along b, 1.52 at 9° from [10−1] and 1.02 at 12° from [101], with a root mean square of 1.38. On their own k-mesh, these sums have 0.81 states per eV and atom at the Fermi level.", "The resistivity times λ is 41.9 × 10⁻¹⁶ Ω m² along b, 42.1 at 2° from [10−1] and 79.9 at 5° from [101], with a harmonic mean of 49.9."]}, "run_times": {"this_property": ["r²SCAN single point with band energies, 10 runs (18 atoms, 80 k-points): from 29 s (bands at 48 k-points) to 1.9 min (bands at 1,027 k-points) on 16 vCPUs (AMD EPYC), summing to 11 min.", "BoltzTraP2, band interpolation and Boltzmann transport, 5 runs (18 atoms, 8 bands): from 2 s (48 irreducible k-points) to 23 s (2,054 irreducible k-points) on 4 vCPUs (AMD EPYC), summing to 35 s.", "Together these used 2.9 vCPU-hours."]}}